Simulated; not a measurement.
{"formula": "YIn(BO3)2", "space_group": "R-3", "property": "orbital make-up of the electronic states", "method": {"name": "r²SCAN, with Löwdin's projections of the states", "program": "our DFT code", "known_error": "In our tests on 61 crystals, our DFT code and VASP agreed within 0.05 eV on a centre and 1 point on a share nine times in ten, but another choice of orbitals often changes a share by 10 to 60% of itself, and typically moves a centre by 0.1 eV, or by 0.3 for an early metal's d and 0.7 for a metal's p."}, "notes": ["Our DFT code projects the states on free atoms' orbitals, made orthogonal by Löwdin's method, and our own script averages over energy, so counts and shares are approximate.", "A shell's centre is the mean energy of the middle 80% of its filled states, over all its element's atoms, and its marks are the means around their 10% and 90% points. Its count includes its share of the bonds, so a formally empty shell has one too.", "What a shell has below the lowest energy that is counted, as in the 2s bands of N, O and F, is left out, so its count can be short.", "Energies are from the valence-band top, and states are counted down to −12 eV, or −17 for In 5s. A shell may have gaps between its marks, so its centre is a mean and needn't be a level. Weight in a distant band can pull a mark far out, and the centre too.", "The shares of the highest filled and the lowest empty state are means over any states that are degenerate with them. Those within 0.3 eV can differ, since a flatter band nearby can outweigh that state.", "The d shell of Y is wide enough to take in part of the neighbours' states, so its weight in the filled states can be too high.", "These states are calculated without spin–orbit coupling, which would split In 5p.", "The remaining notes are on the crystal's structure and ground state.", "The gap in r²SCAN is typically 20 to 30% too narrow, by our tests."], "caution": "Some of these results are doubtful; see the notes after them.", "values": {"filled_shells": {"Y 4d": {"electrons_per_atom": 1.0, "centre_eV": -3.1, "lower_mark_eV": -5.7, "upper_mark_eV": -0.9}, "In 5s": {"electrons_per_atom": 0.5, "centre_eV": -5.46, "lower_mark_eV": -6.7, "upper_mark_eV": -2.3}, "In 5p": {"electrons_per_atom": 0.7, "centre_eV": -3.9, "lower_mark_eV": -5.9, "upper_mark_eV": -1.5}, "B 2p": {"electrons_per_atom": 1.0, "centre_eV": -4.28, "lower_mark_eV": -5.4, "upper_mark_eV": -2.6}, "O 2p": {"electrons_per_atom": 4.9, "centre_eV": -2.62, "lower_mark_eV": -5.6, "upper_mark_eV": -0.6}}, "shares_within_0.3_eV_of_the_valence_band_top_percent": {"O 2p": 96, "Y 4d": 1, "the rest": 2}, "shares_within_0.3_eV_of_the_conduction_band_bottom_percent": {"In 5s": 37, "O 2p": 12, "B 2p": 2, "In 5p": 1, "Y 4d": 1, "the rest": 48}, "shares_of_the_highest_filled_state_percent": {"O 2p": 97, "the rest": 2}, "shares_of_the_lowest_empty_state_percent": {"In 5s": 35, "O 2p": 10, "B 2p": 1, "the rest": 54}}, "structure": {"cell": {"a": 4.903, "c": 16.107}, "sites": [["Y", "3a", 0, 0, 0], ["In", "3b", 0, 0, 0.5], ["B", "6c", 0, 0, 0.245], ["O", "18f", 0.0096, 0.2855, 0.2469]], "relaxed_in": "r²SCAN", "starting_structure": "a calculated one, made by putting other elements into a structure from the Materials Project or the Crystallography Open Database and relaxing it with the learned potential PET-OMat"}, "ground_state": {"method": "r²SCAN", "program": "our DFT code", "energy_above_hull_meV_per_atom": 15, "magnetic_order": "none"}, "notes_on_the_results": {"notes": ["The rest of the states lies in shells that aren't named, such as most elements' outer s, or in no orbital, as between the atoms. At the conduction-band bottom it is so large that the named shells are a poor description. Most metals' empty p shells aren't projected on, so their neighbours' counts and shares take in part of that weight."]}, "run_times": {"this_property": ["Our DFT code, r²SCAN single point with density of states (10 atoms, 6×6×6 k-mesh, 14×14×14 k-mesh for the density of states): 13 s on 16 vCPUs (AMD EPYC)."]}}